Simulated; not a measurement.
{"formula": "Tl2Ni(SO4)2·6H2O", "space_group": "P2_1/c", "property": "magnetic ground state among collinear orders", "method": {"name": "r²SCAN+U (U = 2.4 eV on Ni)", "program": "dft", "known_error": "On oxides and halides with a U in our tests, it told rightly whether a magnet has a net moment or is an antiferromagnet in 158 of 184, missed measured ordered moments by 0.3 μB on average, and gave an order to 10 of 11 that really have none. Its competing phases and elements may have used any of our builds. Put on one zero, their energies agreed within 0.13 meV per atom in nine of ten, but about one magnetic run in fifty ended in another state."}, "notes": ["The moments are spins alone, and a site's is that within a sphere whose radius is about 0.4 of its atom's shortest bond.", "The values with spin–orbit coupling rest on a further run, with no atom moved and the spins started along c. All the others leave it out.", "In our tests on oxides of divalent Mn or Ni, the gap in r²SCAN with a U was mostly too narrow, by up to 1.8 eV.", "With spin–orbit coupling a gap in r²SCAN+U is usually too narrow, so it needn't be nearer the real one than the gap without."], "caution": "Some of these results are doubtful; see the notes after them.", "structure": {"cell": {"a": 6.211, "b": 12.309, "c": 9.095, "beta": 106.15}, "sites": [["Tl", "4e", 0.3494, 0.1497, 0.634], ["Ni", "2a", 0, 0, 0], ["H", "4e", -0.004, 0.1867, 0.8566], ["H", "4e", 0.0704, 0.5964, 0.7701], ["H", "4e", 0.0885, 0.1243, 0.2463], ["H", "4e", 0.3181, 0.0913, 0.2139], ["H", "4e", 0.3212, 0.6433, 0.5254], ["H", "4e", 0.3399, 0.5565, 0.4054], ["S", "4e", 0.2661, 0.6346, 0.0925], ["O", "4e", 0.0278, 0.1114, 0.8333], ["O", "4e", 0.0532, 0.6743, 0.1186], ["O", "4e", 0.161, 0.1109, 0.1652], ["O", "4e", 0.2198, 0.5669, 0.9531], ["O", "4e", 0.3007, 0.5654, 0.5018], ["O", "4e", 0.3903, 0.5674, 0.2253], ["O", "4e", 0.4082, 0.7287, 0.0786]], "relaxed_in": "r²SCAN+U (U = 2.4 eV on Ni)", "starting_structure": "a calculated one from the Materials Project"}, "values": {"magnetic_order": "ferromagnetic", "kind_of_order_is_decided_in_this_method": false, "net_moment_μB_per_formula_unit": 2.0, "magnetisation_T": 0.07, "site_moments_μB": {"Ni": 1.73}, "with_spin_orbit": {"sizes_of_spin_moments_μB": {"Ni": 1.73}, "net_spin_moment_μB_per_formula_unit": 2.0}, "without_it_on_the_same_k_points": {"sizes_of_spin_moments_μB": {"Ni": 1.73}, "net_spin_moment_μB_per_formula_unit": 2.0}}, "ground_state": {"method": "r²SCAN+U", "program": "dft", "energy_above_hull_meV_per_atom": 0}, "notes_on_the_results": {"notes": ["The lowest orders that were compared lie within 1 meV per magnetic atom of each other, so in this method the crystal would order only below about 10 K, if at all, unless other pairs of spins couple more strongly.", "The magnetic order is undecided, since the lowest states are too close to rank with confidence. One of them has opposed spins and no net moment, and the values are for another.", "This is the lowest state found from seven collinear starts. With the full k-points, and relaxed only where that promised a gain, the best other state, in which the share of Ni–Ni pairs that are opposed is none at 6.21 Å and all at 7.65 Å, lies within 0.1 meV per Ni of it. The gap depends on the order: in r²SCAN+U and on the same k-points, another state, with opposed spins and no net moment, has a gap that is 0.08 eV wider.", "The ground state's band edges weren't searched for again with spin–orbit coupling, so its gap with that may be too wide."]}}